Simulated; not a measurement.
{"material": "amorphous SiO₂/largely crystalline HfO₂ with an oxide layer of 75% Lu and 25% Ca", "family": "dipole layers between amorphous silica and largely crystalline hafnia", "design": {"dopant": "Ca", "codopant": "Lu", "share": 75}, "added_cations_1e14_per_cm2": {"Ca": 1.81, "Lu": 5.44}, "method": "Learned potentials made this structure. NEP89 quenched the two films, and PET-MAD relaxed them, and then, with every mass set to 25 u, melted the middle of the stack at 5000 K, held it at 3200 K for 4.5 ps, cooled it to 1400 K in 9 ps and then to 100 K, and relaxed it. r²SCAN at 500 eV (PAW, Γ point, dipole correction) then relaxed it for up to 12 steps, towards 0.12 eV/Å. Atoms tagged 0 stayed where the potentials put them, and those tagged 2 moved as one body. The undoped stacks' and crystalline oxides' values were calculated beforehand in the DFT code, with the same PAW files. A threshold shift is the vacuum step of a blank, which is the same stack with a layer of HfO₂, less this stack's.", "check_against_measurements": "This method missed its check: for six elements, differences between mean shifts were 0.32 V off, where 0.25 was allowed and predicting no change gives 0.44. That supports a large change's direction, and not its size. The other quantities are unchecked. No measured shift was compared for Ca. No measured shift was compared for Lu.", "limits": "There is no silicon channel, gate metal or fixed charge, and the layer was put at the interface by hand. The potentials have no explicit long-range electrostatics. PET-MAD's energies favour large dipoles more than r²SCAN's do, so it probably exaggerates differences between layers. The slab's free faces can set its gap. The melt's height is fixed by an assumed volume for each oxide, which the added thickness mostly repeats.", "note": "This is one small glass. Its step scatters from glass to glass by 0.6 to 1.2 V, depending on the layer, so only the mean of many is a prediction. A state's shares are as the DFT code divides it among the atoms, and another division would give other shares.", "zero_of_the_shifts": "The blank only adds HfO₂ to HfO₂, which should shift nothing, yet its vacuum step lies 0.26 ± 0.05 V from that of the stack with no layer, for an unknown cause. So the zero of these shifts is unsure by about that much, and those from the blank were mostly more negative than the measured ones.", "threshold_shift_of_all_cells_V": {"mean": -0.442, "standard_error": 0.078, "cells": 128, "mean_from_the_stack_with_no_layer": -0.178}, "r2SCAN": {"vacuum_step_hafnia_less_silica_eV": -0.307, "slab_gap_eV": 4.14, "highest_filled_state_shares": {"O": 0.95, "Si": 0.0, "Hf": 0.05, "Lu": 0.0, "Ca": 0.0}, "lowest_empty_state_shares": {"O": 0.58, "Si": 0.05, "Hf": 0.15, "Lu": 0.18, "Ca": 0.03}, "threshold_shift_V": -1.617, "largest_force_left_eV_per_angstrom": 0.068, "dopants": {"Ca": {"effective_coordination_number": 5.3, "oxygen_bond_angstrom": 2.404, "share_of_its_oxygens_on_Si": 0.27, "share_of_its_oxygens_on_Hf": 0.73}, "Lu": {"effective_coordination_number": 4.86, "oxygen_bond_angstrom": 2.184, "share_of_its_oxygens_on_Si": 0.44, "share_of_its_oxygens_on_Hf": 0.72}}, "Si_O_Si_bridges": 42, "oxygens_on_one_Si": 12, "O_O_bonds": 0}, "structure_from_the_learned_potentials": {"cell_angstrom": [10.5, 10.5, 29.0], "elements": "O O O O O Si O Si O O O O Si O Si O Si O Si O O O O Si O Si Si Si O Si O O O Si O Si Si O Si Si O O Si O O Si O Si O O O O O O O Si Si O O O O Si O O O O O O Si O O Si O O O O Hf O Hf Hf Hf Hf O O O O O O O Hf O O O O O O Hf O Hf Hf O O O O O O Hf O O O O Hf O Hf O O O Hf O Hf O O O O Hf O O O O O Hf Hf Hf O O Hf Hf O O Hf O Hf Hf Hf O Lu O Lu O O O O O O Ca O Lu O O Lu Ca Lu Lu", "tags": "1110100010101001100111111110100100011111110100100011001110100000010000101121112222212122212111212212111121221121212122222211221222121111121121121111111111111111111", "positions_angstrom": [[0.902, 2.502, 9.924], [2.399, 7.796, 10.004], [5.987, 7.874, 13.942], [7.817, 4.798, 8.032], [7.515, 6.926, 9.517], [1.522, 1.25, 6.282], [5.402, 3.393, 7.775], [4.64, 0.647, 6.413], [2.938, 9.601, 15.397], [2.52, 8.545, 5.462], [3.77, 4.844, 9.763], [1.077, 5.396, 6.762], [4.882, 10.41, 9.372], [9.558, 6.74, 7.993], [8.636, 4.002, 6.876], [9.267, 1.186, 9.304], [2.604, 7.832, 11.619], [3.071, 0.876, 6.168], [10.462, 2.067, 8.635], [4.022, 8.484, 12.186], [8.472, 9.31, 9.921], [5.875, 9.116, 9.363], [5.621, 0.155, 13.008], [10.237, 4.888, 11.453], [0.613, 10.468, 14.161], [2.573, 5.051, 10.865], [6.166, 1.192, 11.862], [1.106, 8.886, 6.179], [9.819, 5.689, 12.778], [4.436, 5.568, 5.78], [0.708, 10.421, 5.719], [9.117, 4.995, 10.262], [4.964, 9.688, 5.779], [10.241, 6.297, 6.574], [1.336, 2.779, 5.676], [8.932, 0.221, 10.561], [5.503, 7.617, 12.444], [10.233, 0.044, 11.504], [1.41, 2.517, 11.491], [0.135, 9.687, 12.852], [0.042, 3.348, 12.087], [1.021, 5.28, 10.488], [2.011, 4.146, 6.308], [2.749, 6.25, 11.977], [1.316, 8.785, 7.805], [4.153, 4.334, 8.26], [1.478, 8.72, 12.399], [5.995, 3.208, 6.251], [0.04, 7.7, 5.796], [4.352, 5.691, 7.401], [10.48, 3.626, 15.44], [6.733, 8.401, 11.649], [7.597, 3.036, 6.145], [9.241, 5.176, 5.907], [3.285, 10.066, 9.486], [3.862, 3.012, 15.574], [7.154, 8.391, 10.063], [9.753, 3.099, 7.617], [6.074, 6.699, 16.987], [5.626, 4.54, 5.386], [3.855, 8.33, 7.7], [4.02, 8.399, 6.071], [4.667, 7.1, 5.334], [5.421, 1.825, 5.647], [1.115, 1.322, 7.826], [5.245, 0.931, 10.551], [2.792, 3.655, 7.661], [5.012, 0.698, 7.997], [2.661, 8.774, 8.723], [3.067, 4.83, 5.266], [2.646, 3.646, 11.668], [8.626, 5.834, 8.962], [3.991, 1.052, 18.085], [7.928, 0.844, 14.573], [2.223, 2.028, 23.732], [0.489, 5.178, 17.693], [3.862, 9.654, 19.341], [5.666, 9.336, 18.465], [7.473, 8.426, 23.305], [2.221, 5.84, 22.21], [0.472, 8.427, 23.308], [0.473, 3.175, 23.308], [7.473, 6.953, 21.917], [3.62, 7.767, 18.884], [0.472, 9.677, 21.723], [2.082, 1.266, 12.216], [0.473, 1.704, 21.918], [5.723, 7.281, 23.732], [0.473, 4.427, 21.725], [3.945, 5.786, 18.986], [9.22, 9.72, 23.679], [2.244, 5.674, 20.048], [7.905, 8.229, 18.795], [2.585, 2.87, 16.56], [9.221, 2.028, 23.731], [9.369, 5.769, 20.101], [3.973, 8.426, 23.309], [7.471, 1.703, 21.917], [7.255, 9.536, 13.941], [5.722, 5.839, 22.209], [3.248, 5.832, 17.097], [8.363, 8.59, 15.584], [4.572, 3.849, 18.931], [5.607, 0.719, 20.117], [2.222, 7.279, 23.734], [5.735, 6.109, 20.043], [5.721, 0.59, 22.207], [9.222, 7.279, 23.733], [0.658, 0.968, 17.413], [3.515, 4.176, 14.506], [3.97, 4.425, 21.726], [7.582, 6.306, 19.377], [7.472, 9.676, 21.722], [0.574, 4.636, 19.612], [3.97, 9.676, 21.724], [1.074, 6.944, 15.468], [2.22, 9.721, 23.682], [2.221, 0.59, 22.208], [0.472, 6.954, 21.918], [9.222, 0.591, 22.206], [5.722, 2.03, 23.732], [5.721, 4.471, 23.684], [9.222, 0.506, 20.01], [7.856, 3.038, 16.166], [7.472, 3.175, 23.308], [3.972, 1.703, 21.919], [7.723, 4.879, 18.062], [3.972, 6.952, 21.921], [7.47, 4.426, 21.724], [2.219, 4.47, 23.685], [7.359, 10.2, 19.459], [9.222, 5.84, 22.209], [6.675, 4.914, 16.159], [2.356, 9.59, 17.922], [7.724, 0.283, 17.588], [2.579, 0.669, 16.679], [3.821, 2.305, 19.704], [9.222, 4.469, 23.681], [5.3, 3.287, 16.263], [6.802, 8.531, 16.934], [5.723, 9.721, 23.681], [0.463, 1.371, 19.342], [9.401, 4.011, 17.053], [3.972, 3.175, 23.309], [9.287, 8.809, 13.205], [3.31, 10.495, 13.469], [3.957, 1.464, 15.017], [1.71, 4.865, 15.865], [9.909, 3.048, 18.874], [6.016, 9.808, 15.625], [8.626, 5.562, 15.758], [5.36, 6.144, 11.913], [1.875, 2.957, 19.632], [6.106, 2.711, 12.304], [8.692, 3.42, 13.957], [6.61, 4.731, 14.212], [2.612, 7.877, 16.698], [7.725, 0.761, 11.52], [2.349, 0.559, 20.106], [6.488, 1.36, 16.152], [9.623, 0.135, 15.923], [9.656, 6.971, 14.543], [5.041, 4.381, 12.933]]}, "structure_after_r2SCAN": {"cell_angstrom": [10.5, 10.5, 29.0], "elements": "O O O O O Si O Si O O O O Si O Si O Si O Si O O O O Si O Si Si Si O Si O O O Si O Si Si O Si Si O O Si O O Si O Si O O O O O O O Si Si O O O O Si O O O O O O Si O O Si O O O O Hf O Hf Hf Hf Hf O O O O O O O Hf O O O O O O Hf O Hf Hf O O O O O O Hf O O O O Hf O Hf O O O Hf O Hf O O O O Hf O O O O O Hf Hf Hf O O Hf Hf O O Hf O Hf Hf Hf O Lu O Lu O O O O O O Ca O Lu O O Lu Ca Lu Lu", "tags": "1110100010101001100111111110100100011111110100100011001110100000010000101121112222212122212111212212111121221121212122222211221222121111121121121111111111111111111", "positions_angstrom": [[0.908, 2.508, 9.892], [2.432, 7.744, 9.956], [6.003, 7.818, 13.862], [7.817, 4.798, 8.032], [7.497, 6.898, 9.5], [1.522, 1.25, 6.282], [5.402, 3.393, 7.775], [4.64, 0.647, 6.413], [3.048, 9.579, 15.151], [2.52, 8.545, 5.462], [3.827, 4.821, 9.767], [1.077, 5.396, 6.762], [4.891, 10.403, 9.368], [9.558, 6.74, 7.993], [8.636, 4.002, 6.876], [9.265, 1.164, 9.236], [2.653, 7.783, 11.566], [3.071, 0.876, 6.168], [10.462, 2.067, 8.635], [4.082, 8.454, 12.074], [8.516, 9.254, 9.798], [5.886, 9.113, 9.343], [5.71, 0.113, 12.913], [10.307, 4.876, 11.378], [0.61, 10.427, 14.03], [2.618, 5.02, 10.849], [6.271, 1.154, 11.794], [1.106, 8.886, 6.179], [9.932, 5.7, 12.685], [4.436, 5.568, 5.78], [0.708, 10.421, 5.719], [9.156, 4.978, 10.225], [4.964, 9.688, 5.779], [10.241, 6.297, 6.574], [1.336, 2.779, 5.676], [8.99, 0.147, 10.46], [5.558, 7.596, 12.354], [10.317, -0.023, 11.355], [1.44, 2.493, 11.446], [0.183, 9.633, 12.724], [0.078, 3.337, 12.025], [1.084, 5.26, 10.411], [2.011, 4.146, 6.308], [2.8, 6.212, 11.958], [1.316, 8.785, 7.805], [4.153, 4.334, 8.26], [1.523, 8.669, 12.311], [5.995, 3.208, 6.251], [0.04, 7.7, 5.796], [4.352, 5.691, 7.401], [10.663, 3.528, 15.239], [6.799, 8.412, 11.606], [7.597, 3.036, 6.145], [9.241, 5.176, 5.907], [3.293, 10.054, 9.496], [4.035, 2.981, 15.365], [7.179, 8.382, 10.01], [9.753, 3.099, 7.617], [6.303, 6.602, 16.947], [5.626, 4.54, 5.386], [3.855, 8.33, 7.7], [4.02, 8.399, 6.071], [4.667, 7.1, 5.334], [5.421, 1.825, 5.647], [1.115, 1.322, 7.826], [5.268, 0.94, 10.528], [2.792, 3.655, 7.661], [5.012, 0.698, 7.997], [2.661, 8.774, 8.723], [3.067, 4.83, 5.266], [2.667, 3.609, 11.625], [8.626, 5.834, 8.962], [4.268, 1.005, 17.795], [7.996, 0.763, 14.397], [2.496, 2.02, 23.463], [0.694, 5.127, 17.44], [4.095, 9.627, 19.112], [5.918, 9.268, 18.348], [7.745, 8.418, 23.036], [2.494, 5.831, 21.941], [0.745, 8.419, 23.039], [0.746, 3.167, 23.038], [7.746, 6.945, 21.648], [3.86, 7.743, 18.62], [0.744, 9.669, 21.454], [2.113, 1.225, 12.119], [0.746, 1.696, 21.649], [5.996, 7.273, 23.462], [0.746, 4.419, 21.456], [4.221, 5.774, 18.701], [9.493, 9.712, 23.41], [2.522, 5.658, 19.769], [8.169, 8.191, 18.588], [2.773, 2.842, 16.365], [9.494, 2.02, 23.462], [9.649, 5.764, 19.837], [4.246, 8.418, 23.04], [7.744, 1.695, 21.648], [7.361, 9.459, 13.814], [5.994, 5.831, 21.94], [3.474, 5.797, 16.82], [8.511, 8.542, 15.426], [4.847, 3.828, 18.643], [5.88, 0.749, 19.852], [2.495, 7.271, 23.465], [5.987, 6.078, 19.802], [5.994, 0.582, 21.938], [9.495, 7.271, 23.464], [0.868, 0.932, 17.217], [3.687, 4.141, 14.292], [4.243, 4.417, 21.457], [7.835, 6.254, 19.149], [7.744, 9.668, 21.452], [0.854, 4.618, 19.361], [4.243, 9.668, 21.455], [1.255, 6.907, 15.254], [2.492, 9.713, 23.413], [2.494, 0.582, 21.939], [0.745, 6.946, 21.649], [9.495, 0.583, 21.937], [5.995, 2.022, 23.463], [5.994, 4.463, 23.415], [9.485, 0.486, 19.766], [8.036, 2.952, 15.995], [7.745, 3.167, 23.039], [4.245, 1.695, 21.65], [7.955, 4.763, 17.894], [4.245, 6.944, 21.652], [7.743, 4.418, 21.455], [2.492, 4.462, 23.415], [7.629, 10.171, 19.259], [9.495, 5.832, 21.94], [6.882, 4.835, 16.046], [2.59, 9.568, 17.69], [7.922, 0.235, 17.376], [2.761, 0.642, 16.46], [4.111, 2.282, 19.429], [9.494, 4.461, 23.412], [5.481, 3.248, 16.023], [6.991, 8.464, 16.807], [5.995, 9.713, 23.412], [0.732, 1.351, 19.143], [9.617, 3.915, 16.876], [4.245, 3.167, 23.04], [9.341, 8.735, 13.016], [3.448, 10.475, 13.28], [4.112, 1.443, 14.796], [1.88, 4.825, 15.628], [10.173, 3.015, 18.692], [6.139, 9.726, 15.524], [8.828, 5.487, 15.609], [5.437, 6.152, 11.748], [2.16, 2.938, 19.374], [6.303, 2.678, 12.221], [8.824, 3.386, 13.82], [6.81, 4.759, 14.078], [2.802, 7.845, 16.463], [7.792, 0.664, 11.426], [2.623, 0.548, 19.842], [6.597, 1.29, 16.01], [9.732, 0.184, 15.786], [9.802, 6.962, 14.442], [5.263, 4.384, 12.812]]}, "run_times": ["melt and quench of 2 cells with the learned potential PET-MAD, 64 runs (163 atoms): 2,431 to 6,362 s each on 4 vCPUs (AMD EPYC, Intel Xeon).", "r²SCAN relaxation, 128 runs (163 atoms): 152 to 1,458 s each on 16 vCPUs (AMD EPYC, Intel Xeon).", "HSE06 single point, 4 runs (163 atoms): 861 to 1,273 s each on 16 vCPUs (AMD EPYC, Intel Xeon)."]}